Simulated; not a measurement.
{"fragment": "AlH3F", "formula": "AlH3F", "face": "RuAl(110)", "about": "Part of a network of reactions for the thermal atomic layer deposition of RuAl on itself. The slab was cut from the crystal at rev-vdW-DF2's lattice (a = 2.993 Å), and is 6.3 Å thick, with its lowest 50% of atoms held and Al and Ru outermost. In rev-vdW-DF2 its surface energy is 42% above that of the lowest face that was tried, (100), at chemical potentials midway between those of the film's equilibria with its two neighbouring solids. In rev-vdW-DF2's tests of this slab with Cl, CO and an adatom, a finer k-mesh than the energies' moved an energy of adsorption by up to 0.007 eV (0.4%), a wider cell (where the site was the same) by 0.01 eV (0.6%), and more held layers by 0.05 eV (2.7%), where the percentages are of those energies' mean size. The clean slab has no moment in rev-vdW-DF2, but r²SCAN+rVV10 has a magnetic state that is 1 meV an atom lower, which isn't used.", "method": "Plane-wave PAW DFT. rev-vdW-DF2 made the structures and vibrations, from starts that learned potentials proposed, and r²SCAN+rVV10, optB88-vdW and RPBE are single points on those structures. optB88-vdW is close kin to rev-vdW-DF2, so their agreement shows little, and RPBE has no dispersion, so it binds large fragments too weakly. A star marks what is adsorbed. Each fragment is alone in its cell on a clean face, where a film that grows is crowded and rough. Energies are electronic, with no zero-point energy unless they say so. The slab is Al32Ru32, with its lowest 32 atoms held, in a cell of 1.01 nm² by 22.5 Å, with a dipole correction. Its k-mesh is 2×2 shifted for structures and 3×3 for energies, which are extrapolated from a Gaussian smearing of 0.2 eV. Each energy had a search for lower electronic states. rev-vdW-DF2's also tested for a magnet, and the other methods have spin only where it found one. Free molecules and solids were relaxed in rev-vdW-DF2 too, in cells and meshes of their own, and each method has one cutoff for them and the slab. Atoms count as bonded within 1.22 times the sum of their covalent radii plus 0.1 Å, and hollows of different stacking aren't told apart. Wavenumbers are with the slab held still, so by the reduced mass the stretch of a bond to one of its atoms is too low, by up to about half where that atom is much the lighter.", "search": "The learned potential PET-MAD relaxed 40 starts, which were made by docking it at random sites. It then tried 16 changes to the lowest. Another learned potential relaxed 96 more starts. DFT relaxed 3 of the proposed structures.", "known_errors": ["Against 9 binding energies of H, O and small molecules on Ru, Rh and Ir, derived from measurements, the mean absolute error was 0.33 eV (29% of the mean size) in rev-vdW-DF2, 0.49 (43%) in r²SCAN+rVV10, 0.33 (29%) in optB88-vdW and 0.29 (25%) in RPBE. In rev-vdW-DF2, all of them were too strong. RPBE's error is mostly that of NH₃ and two alkanes, which it binds too weakly or not at all. In rev-vdW-DF2, 7 differences between them of over 0.2 eV (0.61 on average) were 25% off, and 100% had the right sign. So rev-vdW-DF2 missed our pass mark (0.2 eV and 25%, with differences under 50% off and 85% right in sign). Trends between faces are barely tested. No measured case had a halogen, a precursor or a large ligand, or was on Mo or a compound.", "In all 26 whole reactions that were checked against tabulated enthalpies (of metal halides, carbonyls and RuO₄), all four methods put the way from the gaseous precursor to the film too far uphill, by a mean 1.6 to 1.9 eV a molecule (47% to 57% of the mean size). Their spread doesn't show this error, and how it's shared among the steps is unknown.", "A random 75 early fragments were searched again, about three times as hard and from another seed. In rev-vdW-DF2 that found a state over 0.1 eV lower (3% of a mean formation energy) in 6 of them, by at most 0.8 eV. The larger ones among them had had about 50 to 65 starts on PET-MAD, where later ones have 112."], "first_starts_that_became_something_else_on_PET-MAD": {"AlHF* + 2 H*": 14, "AlH2F* + H*": 11}, "formation_energy_eV": {"reaction": "Al(solid) + HF(g) + H2(g) → AlH3F*", "rev-vdW-DF2": -3.91, "r²SCAN+rVV10": -4.28, "optB88-vdW": -4.03, "RPBE": -3.16, "range": "1.12 eV, 29% of their mean size (0.37 eV without RPBE)", "signs": "agree"}, "in_rev-vdW-DF2": {"bonded": "Al to 2 Al and 2 Ru; F to 1 Al; H to 1 Ru (×2)", "bonds_to_the_slab_Å": {"Al1–Ru(s)": [2.57, 2.57], "Al1–Al(s)": [2.74, 3.1], "F2–Al(s)": [1.94], "H3–Ru(s)": [1.67], "H5–Ru(s)": [1.67]}, "own_bonds_Å": {"Al1–F2": 1.84, "Al1–H3": 1.95, "Al1–H4": 1.58, "Al1–H5": 1.95}, "bader_charge_e": -0.21, "bader_charges_e": {"Al1": 2.18, "F2": -0.95, "H3": -0.37, "H4": -0.7, "H5": -0.37}, "work_function_eV": {"clean": 4.91, "with_it": 5.25}, "d_band_centre_of_the_bonded_atoms_when_clean_eV": -0.83, "largest_move_of_a_slab_atom_Å": 0.16, "wavenumbers_cm-1": "138 145 173 233 290 317 325 478 519 566 730 747 1748 1753 1901", "poses_and_their_eV_above_it_on_the_structures_mesh": [["Al to 2 Al and 2 Ru; F to 1 Al; H to 1 Ru (×2)", 0.0], ["Al to 1 Al and 2 Ru; H to 1 Ru (×2); H to 1 Al and 2 Ru", 0.08], ["Al to 1 Al and 2 Ru; H to 1 Al; H to 1 Ru (×2)", 0.11]], "structure_Å": "Al1 0.00 0.00 2.07; F2 1.50 -1.06 2.09; H3 1.01 1.62 1.66; H4 -0.48 0.34 3.54; H5 -1.19 -1.49 1.66; Al(s) -1.88 1.33 -0.01; Al(s) 1.60 -1.13 0.15; Ru(s) -1.07 -1.14 0.03; Ru(s) 0.72 1.39 0.03"}, "run_times": ["a search for a fragment's poses with the learned potential PET-MAD (69 atoms): 303 s on 16 vCPUs (Intel Xeon).", "relaxations with a learned potential, and not DFT (69 atoms): 14 s on one shared H100.", "rev-vdW-DF2 relaxation of a slab, 4 runs (64 to 69 atoms): 22 to 56 s each on 16 vCPUs (AMD EPYC, Intel Xeon).", "rev-vdW-DF2 single point on a slab, with a search for lower electronic states, 4 runs (64 to 69 atoms): 40 to 566 s each on 16 vCPUs (AMD EPYC, Intel Xeon).", "r²SCAN+rVV10 single point on a slab, with a search for lower electronic states, 2 runs (64 to 69 atoms): 60 to 112 s each on 16 vCPUs (AMD EPYC, Intel Xeon).", "optB88-vdW single point on a slab, with a search for lower electronic states, 2 runs (64 to 69 atoms): 33 to 61 s each on 16 vCPUs (AMD EPYC, Intel Xeon).", "RPBE single point on a slab, with a search for lower electronic states, 2 runs (64 to 69 atoms): 22 to 31 s each on 16 vCPUs (Intel Xeon).", "rev-vdW-DF2 force constants of an adsorbate by finite differences in the DFT code (69 atoms): 558 s on 16 vCPUs (Intel Xeon)."]}